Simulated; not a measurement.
{"formula": "K2NpI6", "space_group": "R-3", "property": "Bader charges", "method": {"name": "r²SCAN+rVV10, with Bader's analysis of the density", "program": "our DFT code", "known_error": "In our tests on over 100 crystals, our DFT code's and VASP's mean charges of an element differed by 0.01 e in the median, and by about 0.3 e at most, in perchlorates, where our DFT code's match a calculation with all the electrons."}, "notes": ["A Bader charge is not an oxidation state: in a salt it's usually smaller, and in an alloy it also counts how the atoms share the space.", "Our own script averages the atoms' charges, and gives any maximum of the density on a bond between two like atoms of a non-metal or metalloid to those atoms.", "The values leave out spin–orbit coupling.", "The remaining notes are on the crystal's structure and ground state.", "A partly filled 5f shell has several states in r²SCAN, and a calculation can end in one that is up to 0.1 eV per atom above the lowest, with another gap and another ranking of the magnetic orders.", "The ground state's moments on neptunium are the spins alone, without the orbital moments that spin–orbit coupling brings. The real moments on neptunium, and their order, may be quite different, or they may vanish.", "r²SCAN puts the filled 5f levels of neptunium too high and the empty ones too low, so the real gap may be much wider than r²SCAN's, as it was by 1.5 to 2 eV in our tests of three dioxides.", "With spin–orbit coupling a gap in r²SCAN+rVV10 is usually too narrow, so it needn't be nearer the real one than the gap without.", "r²SCAN+rVV10 can choose the wrong magnetic order, or give one to a crystal that really has none."], "caution": "The crystal's structure or ground state is in some doubt; see the notes after the results.", "values": {"mean_charges_e": {"K": 0.85, "Np": 1.91, "I": -0.6}, "mean_basin_volumes_Å3": {"K": 24.4, "Np": 21.1, "I": 53.5}}, "structure": {"cell": {"a": 8.281, "c": 19.811}, "sites": [["K", "6c", 0, 0, 0.2842], ["Np", "3a", 0, 0, 0], ["I", "18f", 0.0774, 0.3285, 0.0862]], "relaxed_in": "r²SCAN+rVV10", "starting_structure": "a calculated one, made by putting other elements into a structure from the Materials Project or the Crystallography Open Database and relaxing it with the learned potential PET-OMat"}, "ground_state": {"method": "r²SCAN+rVV10", "program": "our DFT code", "energy_above_hull_meV_per_atom": 22, "magnetic_order": "antiferromagnetic"}, "notes_on_the_results": {"notes": ["The remaining notes are on the crystal's structure and ground state.", "The crystal's relaxation moved far from the starting structure.", "The crystal lies 22 meV per atom above another structure of this formula, one from Alexandria in space group P2_1/c.", "The spins lie 8.2 Å or more apart and hardly couple, so they would be paramagnetic at all but the lowest temperatures.", "The ground state's band edges weren't searched for again with spin–orbit coupling, so its gap with that may be too wide."]}, "run_times": {"this_property": ["Our DFT code, r²SCAN+rVV10 single point with Bader charges (18 atoms, 64 k-points, spin-polarised): 69 s on 16 vCPUs (AMD EPYC)."]}}